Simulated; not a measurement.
{"film": "amorphous In–Zn oxide (In:Zn = 2:1)", "defect": "an oxygen vacancy", "method": "Plane-wave PAW DFT in VASP 6.6.1, with the potentials In_d, Ga_d_GW, Zn, O and H, at 450 eV, in a periodic amorphous cell of about 72 metal atoms, made self-consistent at the one k-point (¼, ¼, ¼). Each run begins with a rough one in PBEsol, which in a charged cell gives a BRMIX warning, as it starts from neutral atoms. Every run is a single point at a structure that r²SCAN relaxed in our DFT code, in a cell that a learned potential had quenched. A defect's structure is a minimum from a search about one site. It needn't be the lowest there, nor its charge the stable one. The cell has one defect for about 100 O, and a uniform background cancels any charge. Its O are matched to the perfect film's by the least movement, which also names any vacant site, and a distance from the defect is from the nearest of that site and its H. r²SCAN and LAK are meta-GGAs, and HSE06 is a screened hybrid. A shift is a core electron's binding energy, as XPS sees it, less its element's mean in the perfect cell. An initial-state shift has no hole, and is that of the depth of r²SCAN's 1s level, for the metals too. A shift with the hole comes from the cost in total energy of taking an electron from one atom's O 1s, In 3d, Ga 2p or Zn 2p shell and out of the cell, while the valence electrons relax, without spin, and the atoms and the other core electrons are held. That cost less the 1s level's depth is set against its mean over eight O, or two atoms of that metal, drawn at random from the perfect cell, and the difference is added to the initial-state shift. A defect's cell is aligned with the perfect one on the levels of the half of the atoms that lie furthest from the defect. The atoms described are any hydroxyl's O, the nearest metal to any H on metal and, where electrons are trapped, the nearby metal or pair of metals whose spheres gain most s electrons in r²SCAN. Beside an H, those must also match the metals that hold the electrons in our DFT code. If that leaves no O or no metal, the most changed one is added, which is that within 4 Å whose 1s level the defect moves most, up or down. In, Ga and Zn count as bonded to O within 2.65, 2.35 and 2.5 Å, and to H within 2.45, 2.2 and 2.25, and H to O within 1.3.", "film's_making": "The film is modelled by 8 cubic, periodic and stoichiometric cells of 168 atoms, with no surface and no hydrogen of their own. A learned potential cooled each from a melt, at 30 K/ps from 1,900 to 700 K, at no pressure. Most compositions were cooled more slowly, but those like this one then tend to crystallise. r²SCAN relaxed the cells to zero pressure, though a cube keeps a shear stress of about 1 GPa, and aged them: it put a vacancy (neutral, and +2) or a proton at each O, or a hydride beside each metal atom, relaxed, undid that and relaxed again, and kept any form that was over 0.04 eV lower with no O–O or metal–metal bond. A wider search can still find lower ones. A sputtered or ALD film isn't made so, and its structure may differ.", "known_errors": "An initial-state shift can have the wrong sign beside a defect: in our first 450 or so defects, r²SCAN's hole added 0.4 to 1.0 eV at a hydroxyl, and took 0.3 to 1.0 eV from a metal with trapped electrons, 0.2 ± 0.1 from a hydride's metal and 0.1 ± 0.2 from an O beside a vacancy. Beside a charged defect that was alone, with no free carriers, the shifts would be roughly 0.2 eV higher for each positive charge and lower for each negative one, which can be 100% of them, and that isn't added. The few drawn atoms leave the zero of the shifts with a hole unsure by about 0.04 eV, or 8% of a shift of 0.5 eV. In five defects' cells, a cutoff of 600 eV or four k-points moved r²SCAN's shifts by at most 0.01 eV, or 2% of their mean size. Between gases, such shifts were within about 5% of those of PySCF with all electrons, though each metal had only two or three gases. No larger cell was tried, and no second code has repeated a film.", "lab_check": "Against hydroxyls' measured O 1s shifts in eight crystalline hydroxides and oxyhydroxides, r²SCAN's were 14% (0.16 eV) off on average, mostly too small, which passes our bar of 25%. LAK's and HSE06's were 12% off. In amorphous InGaZnO₄, ZnGa₂O₄ and ZnAl₂O₄, seven separations of O 1s from a metal's line, less the same in that metal's own oxide, were 92% (0.23 eV) off in r²SCAN, which misses that bar, though the sources themselves scatter by 0.1 to 0.3 eV. The shifts of metal–metal bonds in GaSe and InSe had the right sign and were 33% too small, but are too few for a test. No shift at a vacancy or a hydride was checked.", "series": "XPS shifts: oxygen vacancies in amorphous In–Zn oxide (In:Zn = 2:1)", "cell": {"name": "cell 5, site 141", "atoms_with_no_defect": "In48 Zn24 O96", "side_Å": 12.98, "film's_density_g/cm³": 6.48}, "charge": "+2", "metals_about_the_vacant_site_in_the_perfect_film": "In2Zn2", "atoms_within_4_Å_of_the_defect_or_described_below,_by_their_numbers_in_this_cell,_xyz_in_Å": "the vacant site: 0.00 0.00 0.00; Zn 67: -1.57 0.37 -1.23; O 141: 1.15 -1.81 0.45; In 13: -0.90 -1.48 1.34; Zn 54: 1.04 -1.29 -1.53; In 45: 0.85 1.42 1.77; O 105: -2.41 -0.40 0.43; O 84: -0.91 -1.25 -1.99; O 78: 0.15 -0.36 2.76; O 144: -1.64 2.19 -0.63; O 119: 2.69 0.48 1.02; O 136: -1.33 1.90 2.06; O 153: 2.54 -0.11 -1.94; O 145: 0.98 3.12 0.64; O 134: -1.11 -3.34 0.31; In 30: -3.14 1.52 0.95; In 19: 3.26 -1.69 0.85; O 95: 0.87 -3.26 -1.87; O 163: -2.06 1.21 -3.11; In 9: 3.64 1.29 -0.71", "about_this_form": ["The film doesn't go back once this defect is undone, so its changes include a lasting rearrangement."], "atoms": [{"line": "O 1s of atom 119", "is": "the most changed O within 4 Å", "neighbours_(and_how_many_O_each_metal_has)": "In at 2.14 Å (5 O), In at 2.17 Å (6 O), In at 2.19 Å (5 O), In at 2.25 Å (5 O)", "from_the_defect_Å": 2.91, "in_the_perfect_film": "In at 2.07 Å (5 O), In at 2.08 Å (6 O), In at 2.08 Å (5 O)", "moved_from_there_Å": 0.12, "initial-state_shift_in_r²SCAN_eV": 0.72, "of_which_the_change_from_the_perfect_film_eV": 0.76, "shift_with_the_hole_eV": {"r²SCAN": 0.68, "LAK": 0.7, "HSE06": 0.73}}, {"line": "In 3d of atom 45", "is": "the most changed metal within 4 Å", "neighbours": "O at 2.05, 2.16, 2.16, 2.19 and 2.25 Å; nearest metal In at 3.02 Å", "from_the_defect_Å": 2.42, "in_the_perfect_film": "O at 2.06, 2.07, 2.16, 2.18 and 2.28 Å; nearest metal In at 3.15 Å", "moved_from_there_Å": 0.26, "initial-state_shift_in_r²SCAN_eV": 0.46, "of_which_the_change_from_the_perfect_film_eV": 0.39, "shift_with_the_hole_eV": {"r²SCAN": 0.45, "LAK": 0.47, "HSE06": 0.45}}], "other_atoms_within_4_Å": {"columns": "the atom (and its neighbours), its distance from the defect in Å, its initial-state shift in r²SCAN, and the change in that from the perfect film, in eV", "rows": ["Zn 67 (4 O) 2.03 0.28 0.13", "O 141 (In3Zn, was In2Zn2) 2.19 0.09 0.23", "In 13 (5 O) 2.19 0.22 -0.01", "Zn 54 (4 O) 2.25 0.25 0.23", "O 105 (In2Zn, was In3) 2.48 -0.24 -0.45", "O 84 (InZn3, was In2Zn2) 2.52 0.17 0.18", "O 78 (In3Zn) 2.79 0.59 0.24", "O 144 (In3Zn) 2.81 -0.37 0.02", "O 136 (In4) 3.10 -0.34 -0.11", "O 153 (In3Zn) 3.19 0.17 0.17", "O 145 (In2Zn) 3.33 -0.20 0.03", "O 134 (In4) 3.53 0.30 -0.06", "In 30 (6 O, was 5 O) 3.62 0.08 0.16", "In 19 (5 O) 3.77 0.61 0.11", "O 95 (In3Zn) 3.86 -0.08 -0.42", "O 163 (In3Zn2, was In3Zn) 3.93 0.01 -0.16", "In 9 (5 O) 3.93 0.47 0.37"]}, "initial-state_shifts_in_r²SCAN_of_the_cell's_95_O": {"mean_change_from_the_perfect_film_of_the_12_within_4_Å_eV": 0.04, "greatest_eV": {"here": 0.72, "at_the_same_sites_in_the_perfect_film": 0.73}, "number_over_+0.8_eV": {"here": 0, "at_the_same_sites_in_the_perfect_film": 0}}, "rough_addition_to_the_shifts_beside_the_defect_if_it_were_alone,_with_no_background_or_free_carriers,_as_a_point_charge_in_the_film's_calculated_static_permittivity_eV": 0.36, "mean_seconds_for_one_hole_on_16_vCPUs,_with_the_last_two_starting_from_r²SCAN's_orbitals": {"the start in PBEsol": 217, "r²SCAN": 456, "LAK": 529, "HSE06": 1874}, "run_times": ["r²SCAN ground state, with core levels and field gradients, in VASP, 2 runs (167 to 168 atoms): 596 to 785 s each on 16 vCPUs (AMD EPYC).", "single points with a core hole in r²SCAN, then LAK, then HSE06, in VASP, 2 runs (167 atoms): 2,992 to 3,161 s each on 16 vCPUs (Intel Xeon).", "LAK ground state, with core levels and field gradients, in VASP (167 atoms): 720 s on 16 vCPUs (AMD EPYC).", "HSE06 ground state, with core levels and field gradients, in VASP (167 atoms): 2,857 s on 16 vCPUs (AMD EPYC)."]}